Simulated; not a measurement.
{"title": "Diffusion of Ni through RhSi, by Si vacancies", "series": ["Guests in RhSi, on the Si site", "Ni in silicides, on a non-metal's site"], "method": "Plane-wave PAW DFT in our DFT code, in a neutral periodic cell of the ideal crystal, of fixed size, at 0 K, with no zero-point energy or spin–orbit coupling. The learned potential PET-OMat-S 1.0 proposed starting structures, and gives none of the values. r²SCAN relaxed them with quicker settings: a 2×2×2 k-mesh, a smearing of 0.2 eV, coarser grids, larger cores for a host's late metals, and plane waves that fade out around 390 eV. r²SCAN's energies are single points at those structures, on a 6×6×5 mesh (interpolated from a coarser one) with that cutoff at 510 eV and a search for lower electronic and magnetic states, and are extrapolated from a smearing of 0.1 eV to none. PBEsol, RPBE and optB86b-vdW gave single points on the coarse mesh, with spin only where r²SCAN has moments and with those structures stretched to each one's own lattice, and take r²SCAN's correction for the mesh.", "search": "The potential found 31 forms and tried 106 paths between them. r²SCAN then made 27 relaxations, screened the saddles that could matter by single points, and made 20 climbing-image elastic bands, from bent starts. No saddle's vibrations were calculated. The search allows one vacancy, within 4.9 Å of the guest, and at most one host atom on a wrong site, so it leaves out clusters of vacancies. This is diffusion through the perfect lattice, while in a real film grain boundaries are often much faster.", "definitions": "The migration barrier is the highest saddle of the lowest path found on which the guest can travel without end, over the defect's lowest form. The pair has to travel as a whole, so the vacancy must also get round the guest, or leave it and come back. A binding energy is positive where the two attract. The activation energies are the highest saddle over the lone guest on its site, with and without the cost of making the vacancy, and hold at low temperature while few guests are paired. But where a vacancy costs less than the binding energy, most guests on these sites are paired in equilibrium, so the one with equilibrium vacancies counts from the pair, and equals the migration barrier. Clusters aren't allowed for. A guest that prefers another sort of site has to pay that difference too. A removed host atom goes to a reservoir at either of two limits. Each is where the host meets that pure element (face-centred cubic Rh; diamond-cubic Si) or, if that comes first, where the other element's vacancies cost nothing. Each method has its own limits, which are named as in r²SCAN. These are outer bounds, which ignore antisites, the host's other compounds and any that the guest would form. A relaxation volume is by how much the defect would swell the crystal at a fixed shape (which the bulk modulus also assumes), and directions are on the conventional cell's three axes.", "known_errors": "Against measurements, the main method's activation energies with equilibrium vacancies, taken at a pure element's chemical potential or midway between the two and not at these records' narrower limits, were 51% off on average (2.25 eV, and at worst 101% too high, for Mo in MoSi₂) for 10 cases in TiC, ZrC, NbC, NiAl, MoSi₂, TiSi₂, CoSi₂ and TiN, and 9 were too high. That misses our mark for the values. The other functionals erred alike. The cell's size and the search's limits explain a part. The rest, which wasn't tested, is probably that real samples are off stoichiometry, and diffuse by clusters of defects or along boundaries. So diffusion in a real film may be many decades faster. The barrier wasn't checked apart from the other terms. In tests, a final mesh 1.6 times as dense moved 9 barriers by 0.01 eV on average (0.4% of their size, and 0.03 eV at most), and 21 vacancies' formation energies by 0.03 eV on average (1.4% of their size, and 0.13 eV at most). Cells of twice the size moved 14 barriers by 0.09 eV on average (3.0% of their size, and 0.39 eV at most), and 12 vacancies' formation energies by 0.07 eV on average (2.3% of their size, and 0.29 eV at most). VASP in our DFT code's place moved 7 barriers by 0.01 eV on average (0.3% of their size, and 0.02 eV at most), and 4 vacancies' formation energies by 0.01 eV on average (0.3% of their size, and 0.02 eV at most). The search can miss a lower path or form. Of 53 routes that a test searched again, twice as hard and with other potentials, 4 ended with a saddle or a resting form over 0.1 eV lower, and 2 with one that much higher, by up to 23% of the barrier. Binding energies are less sure in proportion. The denser mesh moved 7 of them by 0.03 eV on average (9% of their size, and 0.06 eV at most), and the larger cells moved 10 by 0.04 eV (10%, and 0.14 eV at most).", "host": {"name": "RhSi", "structure": "MnP type", "space_group": "Pnma (62)", "r²SCAN lattice constants, Å": [5.545, 3.092, 6.376], "r²SCAN bulk modulus, GPa": 218, "supercell": "96 sites, at least 11.26 Å from their images", "formation energy, eV per atom": {"r²SCAN": -0.85, "PBEsol": -0.89, "RPBE": -0.79, "optB86b-vdW": -0.78}, "r²SCAN mean Bader charges, e": {"Rh": -0.81, "Si": 0.81}, "r²SCAN chemical potentials, in eV from the pure elements'": {"Rh-rich": {"Rh": 0.0, "Si": -1.69}, "Si-rich": {"Rh": -1.69, "Si": 0.0}}}, "values": {"migration barrier, eV": {"r²SCAN": 0.56, "PBEsol": 0.4, "RPBE": 0.39, "optB86b-vdW": 0.4}, "vacancy's formation energy, eV": {"against pure Si": {"r²SCAN": 3.07, "PBEsol": 3.29, "RPBE": 2.79, "optB86b-vdW": 3.06}, "Rh-rich": {"r²SCAN": 1.38, "PBEsol": 1.52, "RPBE": 1.21, "optB86b-vdW": 1.49}, "Si-rich": {"r²SCAN": 3.07, "PBEsol": 3.29, "RPBE": 2.79, "optB86b-vdW": 3.06}}, "activation energy with equilibrium vacancies, eV": {"Rh-rich": {"r²SCAN": 1.74, "PBEsol": 1.78, "RPBE": 1.44, "optB86b-vdW": 1.72}, "Si-rich": {"r²SCAN": 3.43, "PBEsol": 3.55, "RPBE": 3.02, "optB86b-vdW": 3.29}}, "binding energy of the lowest pair, eV": {"r²SCAN": 0.2, "PBEsol": 0.14, "RPBE": 0.16, "optB86b-vdW": 0.17}, "activation energy at a fixed concentration of vacancies, eV": {"r²SCAN": 0.36, "PBEsol": 0.26, "RPBE": 0.23, "optB86b-vdW": 0.23}, "r²SCAN binding energy of a pair 4.83 Å apart, partly with the quicker settings, eV": 0.0, "the path's highest hop that moves the guest": {"in which": "the guest moves 2.21 Å", "its top over the lowest pair, eV": {"r²SCAN": 0.36, "PBEsol": 0.26, "RPBE": 0.16, "optB86b-vdW": 0.22}}, "directions": "That barrier is for travel along [0 1 0] or any equivalent. A vacancy that goes further than 4.9 Å from the guest wasn't tried, and might open more directions at that barrier.", "migration barrier in all three dimensions (an upper bound), eV": {"r²SCAN": 1.7, "PBEsol": 1.78, "RPBE": 1.55, "optB86b-vdW": 1.64}, "agreement": "r²SCAN, PBEsol, RPBE and optB86b-vdW put the migration barrier from 0.39 to 0.56 eV, a spread of 30% of r²SCAN's value."}, "rates": {"about": "Each is log₁₀ of a rate in s⁻¹, as ν exp(−E/kT) with that functional's energy. ν is 6.1 THz, the frequency in a sine-shaped well of the limiting hop's r²SCAN height, length and mass. That leaves out the entropy and the number of equivalent hops, which can add two or more decades, and an error of 0.1 eV is 0.75 decades at 400 °C.", "one pair's passages over the highest saddle": {"100 °C": {"r²SCAN": 5.2, "PBEsol": 7.3, "RPBE": 7.5, "optB86b-vdW": 7.4}, "400 °C": {"r²SCAN": 8.6, "PBEsol": 9.8, "RPBE": 9.9, "optB86b-vdW": 9.8}, "800 °C": {"r²SCAN": 10.2, "PBEsol": 10.9, "RPBE": 11.0, "optB86b-vdW": 10.9}}}, "the lowest form, in r²SCAN": {"form": "The guest is on a site of Si, 0.14 Å from its centre. Empty site: Si (4.7 Å from the guest).", "guest's nearest atoms' distances, Å": {"Si": [2.46, 2.46, 3.03, 3.03], "Rh": [2.52, 2.52, 2.52, 2.52, 2.66, 2.66]}, "guest's Bader charge, e": 0.17, "guest's Bader volume, Å³": 11.5, "guest's moment, μB": 1.06, "relaxation volume, Å³": -4.6, "atoms around the guest (x y z from it, Å)": "Si -1.91 1.43 -0.62; Si -1.91 -1.43 -0.62; Rh -0.91 0.00 -2.35; Rh 1.89 0.00 -1.66; Rh -0.97 -1.61 1.68; Rh -0.97 1.61 1.68; Rh 1.83 1.62 1.04; Rh 1.83 -1.62 1.04; Si 0.11 3.03 0.08; Si 0.11 -3.03 0.08"}, "the highest saddle, in r²SCAN": {"on a hop in which": "an atom of Si moves 1.46 Å", "that atom's nearest atoms' distances, Å": {"Ni": [2.2], "Rh": [2.32, 2.38, 2.39, 2.42]}, "guest's nearest atoms' distances, Å": {"Si": [2.2, 2.79], "Rh": [2.47, 2.5, 2.54, 2.58, 2.61, 2.62]}, "guest's Bader charge, e": 0.01, "guest's Bader volume, Å³": 12.0, "guest's moment, μB": 0.8, "relaxation volume, Å³": -2.1, "atoms around the guest (x y z from it, Å)": "Si -2.08 0.68 -0.30; Rh 1.78 0.10 -1.71; Rh -1.09 -1.47 1.70; Rh 1.70 -1.58 1.03; Rh -1.03 0.11 -2.37; Rh -1.11 1.67 1.67; Rh 1.68 1.74 1.01; Si -0.11 -2.79 -0.03; Si -0.09 3.04 -0.02"}, "path": {"about": "Energies here are r²SCAN's with the quicker settings, over form A, which is the lowest with the final ones. These hops can be repeated without end, and each round advances the guest by 1.55 Å along [0 1 0] on average.", "forms": {"A": {"energy, eV": 0.0, "form": "The guest is on a site of Si, 0.14 Å from its centre. Empty site: Si (4.7 Å from the guest)."}, "B": {"energy, eV": 0.09, "form": "The guest is on a site of Si, 0.23 Å from its centre. Empty site: Si (2.4 Å from the guest)."}, "C": {"energy, eV": 0.35, "form": "The guest is on a site of Si, 0.11 Å from its centre. Empty or shared sites: Si (2.7 Å from the guest), Si (2.7 Å from the guest). An atom of Si lies off the sites, 2.2 Å from the guest."}}, "hops": [{"from": "B", "to": "C", "in which": "an atom of Si moves 1.46 Å", "top, eV": 0.55}, {"from": "C", "to": "B", "in which": "an atom of Si moves 1.46 Å", "top, eV": 0.55}, {"from": "B", "to": "B", "in which": "the guest moves 2.21 Å", "top, eV": 0.37}]}, "run_times": ["r²SCAN relaxation of the perfect supercell, in our DFT code (96 atoms): 36 s on 16 vCPUs (AMD EPYC).", "r²SCAN single points at the full cutoff, on the fine mesh with a search for lower electronic states, and on the coarse mesh, in our DFT code, 12 runs (95 to 96 atoms): 35 to 72 s each on one H100.", "single points in PBEsol, RPBE, optB86b-vdW, in our DFT code, 4 runs (95 to 96 atoms): 10 to 209 s each on one H100.", "relaxations of a reference crystal or molecule in each functional, in our DFT code, 8 runs (1 to 8 atoms): 6 to 96 s each on 8 vCPUs (AMD EPYC, AMD EPYC 9755).", "a search for forms and paths with the learned potential PET-OMat-S 1.0, which only proposes structures (95 atoms): 825 s on 8 vCPUs (AMD EPYC).", "a stretch of the search for the lowest path, which is many r²SCAN relaxations and elastic bands, in our DFT code (95 atoms): 665 s on one H100.", "a search for single sites' forms with the learned potential PET-OMat-S 1.0, which only proposes structures, 2 runs (95 to 96 atoms): 135 to 235 s each on 4 vCPUs (AMD EPYC).", "r²SCAN relaxations of one site, in our DFT code, 2 runs (95 to 96 atoms): 111 to 193 s each on 8 vCPUs (AMD EPYC, AMD EPYC 9755)."]}